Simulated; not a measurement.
{"property": "adsorption energy", "adsorbate": "butanal", "adsorbate_name": "butanal", "adsorbate_formula": "C4H8O", "surface": "bare θ-TaN(0001), ending in Ta", "series": ["Adsorption of aldehydes and ketones on bare θ-TaN(0001), ending in Ta, changing the groups on the carbonyl"], "definition": "The energy of the slab with one adsorbate, less those of the relaxed clean slab and the free adsorbate, so that a negative one means binding. It has no zero-point, thermal or spin–orbit term.", "method": "Plane-wave PAW DFT, with a dipole correction and Gaussian smearing of 0.2 eV, extrapolated to none. r²SCAN+rVV10 relaxed the slabs at a cutoff of 570 eV with a shifted 2×2 mesh, and their energies are single points with a shifted 3×3 mesh. rev-vdW-DF2 and vdW-DF2 each relaxed the lowest structure and its references again, with no search of its own (so a looser form may be lower in it) and with the slab scaled to its own lattice, at 510 eV (570 for vdW-DF2). The free adsorbate is in a box, at Γ with 0.01 eV of smearing, relaxed from a conformer that the learned potential OrbMol chose. The DFT code's cutoffs are the middle of a smooth edge, and its single points have its search for lower electronic states. The slab's runs have no spin.", "slab": "The slab was cut from the bulk crystal, with 7 atomic layers, and Ta outermost on both sides. The lowest 3 are held at the bulk's places. Its cell has 48 Ta and 36 N, and one adsorbate on one side, which is 1.12 per nm².", "search": "The learned potential PET-MAD with D3 and another learned potential proposed poses from 240 starts and 48 further moves. DFT took a few steps in 10 trials, and went on to relax 3. The search was for the whole molecule, and didn't look for its reactions, whose products may lie much lower. Starts were put in contact, so a barrier may lie between the gas and a structure here.", "known_errors": "Against 5 measured energies of small molecules on RuO₂, IrO₂ and TiN, r²SCAN+rVV10 failed our check. It missed them by 0.47 eV on average (41% of their mean), mostly binding too strongly. The other methods' errors in the energies were 31% in rev-vdW-DF2, 17% in vdW-DF2 and 36% in RPBE. Against the RPA on its own structures, on Cu, Ru, Mo and TiN, r²SCAN+rVV10 bound molecules more strongly by 0.42 eV on average (44%, in 38 cases), and atoms and radicals by 0.45 eV (12%, in 17). rev-vdW-DF2 did so by 21% and 13%. In 70 random cases, two searches that were at least as thorough as this one differed by over 0.05 eV in five (by up to 1.2 eV, or about 50%), and in a sixth only one of them found a minimum with the molecule whole. So a lower structure is missed in a few per cent or more. In 25 cases, 1.3 to 2 times the area moved the energy by 0.02 eV on average (1%), and 0.19 at most. On ten metallic faces two more held layers moved CO's and O's energies by 0.06 eV on average (2%), and by 0.13 at most.", "notes": ["θ-TaN has the structure of WC, and isn't the usual hexagonal phase, ε. Barrier films are mostly cubic or amorphous.", "The energies here count from a higher, metastable form."], "adsorption_energy_eV": {"r²SCAN+rVV10": -3.56, "rev-vdW-DF2": -3.15, "vdW-DF2": -2.38}, "agreement": "The 3 functionals agree on the sign. They span 1.18 eV, or 33% of r²SCAN+rVV10's value.", "log10_of_the_desorption_rate_per_s": {"about": "Only an estimate, which takes the binding energy for the barrier. Its prefactor of 1e16 per second is assumed, and could be off by two or three powers of ten. Each 0.1 eV of error in the energy is about another, and r²SCAN+rVV10 mostly binds too strongly, so the true rate is probably higher, and may lie outside the range. A reaction may come first.", "150 °C": {"r²SCAN+rVV10": -26, "range_over_the_functionals": [-26, -12]}, "300 °C": {"r²SCAN+rVV10": -15, "range_over_the_functionals": [-15, -5]}}, "in_r²SCAN+rVV10": {"geometry": {"about": "A bond here is a distance within 0.4 Å of the sum of two covalent radii, or 0.3 Å with H.", "binding": "Its O is bonded to 2 Ta of the surface; 1 of its C is bonded to 2 Ta of the surface; 1 of its H is bonded to 1 Ta of the surface.", "bonds_to_the_surface": {"adsorbate O (which had bonds to 1 C) to surface Ta (which had 3 N among its neighbours)": {"ang": [2.11, 2.12], "bond_index_ICOBI": [0.5, 0.45]}, "adsorbate C (which had bonds to 1 C, 1 H and 1 O) to surface Ta (which had 3 N among its neighbours)": {"ang": [2.28, 2.43], "bond_index_ICOBI": [0.44, 0.27]}, "adsorbate H (which had bonds to 1 C) to surface Ta (which had 3 N among its neighbours)": {"ang": [2.01], "bond_index_ICOBI": [0.12]}}, "height_of_its_lowest_O_over_the_outermost_Ta_ang": 1.52, "its_most_changed_bonds_free_and_adsorbed_ang": {"C–O": [[1.204, 1.446]], "C–H": [[1.115, 1.16], [1.093, 1.115], [1.099, 1.094], [1.093, 1.094]], "C–C": [[1.499, 1.511], [1.522, 1.52], [1.518, 1.518]]}, "angles_free_and_adsorbed_deg": {"at its bonded C": [[114.9, 120.4, 124.7], [105.7, 105.7, 111.7]]}, "largest_move_in_the_slab_but_for_H_ang": {"Ta": 0.12}, "shortest_distance_to_its_periodic_images_ang": 6.02}, "parts_of_the_energy_eV": {"straining_the_slab": 0.17, "straining_the_adsorbate": 2.86, "between_its_periodic_images_without_the_slab": -0.01, "joining_the_two_in_those_shapes": -6.58}, "rVV10's_term_within_the_whole_eV": -0.49, "bader_charges_e": {"net_on_the_adsorbate's_atoms": -1.18, "at_its_closest_bonds_before_and_after": {"adsorbate O (which had bonds to 1 C)": [-1.17, -1.18], "adsorbate C (which had bonds to 1 C, 1 H and 1 O)": [1.07, -0.06], "adsorbate H (which had bonds to 1 C)": [-0.01, -0.04], "surface Ta (which had 3 N among its neighbours)": [0.79, 1.08]}}, "dipole_of_the_free_adsorbate_debye": 2.65, "work_function_clean_and_covered_eV": [5.23, 4.27], "d_band_centre_of_the_clean_site_from_the_fermi_level_eV": {"Ta": 1.42}, "other_relaxed_structures": [{"binding": "1 of its C is bonded to 2 Ta of the surface; its O is bonded to 3 Ta of the surface; 2 of its H are each bonded to 1 Ta of the surface.", "closest_bonds": ["adsorbate C (which had bonds to 1 C, 1 H and 1 O) to surface Ta (which had 3 N among its neighbours), 2.20 Å", "adsorbate O (which had bonds to 1 C) to surface Ta (which had 3 N among its neighbours), 2.12 Å"], "energy_from_the_same_zero_eV": -3.52}], "structure": {"about": "In Å, from the slab's nearest atom, with z along the outward normal.", "cell_ang": [[10.15, 0.0, 0.0], [-5.075, 8.79, 0.0], [0.0, 0.0, 30.0]], "adsorbate": ["C 3.01 1.41 4.50", "C 2.19 1.09 3.26", "C 1.93 -0.40 3.09", "C 1.22 -0.70 1.79", "O 1.19 -2.12 1.52", "H 3.19 2.49 4.57", "H 3.98 0.91 4.47", "H 2.49 1.09 5.40", "H 1.26 1.65 3.24", "H 2.78 1.45 2.38", "H 1.34 -0.78 3.93", "H 2.88 -0.95 3.09", "H 0.11 -0.40 1.96"], "nearest_atoms_of_the_slab": ["Ta 0.00 0.00 0.00", "Ta 0.03 -3.08 0.03", "Ta 2.60 -1.61 0.01", "Ta 2.57 1.33 0.03", "N 0.88 -1.58 -1.43", "Ta 2.60 -4.52 -0.01", "Ta -2.50 -1.58 -0.01", "Ta 5.09 2.80 -0.01", "Ta 0.02 2.84 -0.02", "Ta 5.12 -0.12 -0.01", "Ta 2.58 4.28 -0.01", "Ta -2.52 1.37 -0.01", "N 0.87 -4.51 -1.46", "N 3.44 -3.04 -1.47", "N -1.67 -0.10 -1.47", "N 0.87 1.37 -1.47"]}}, "as_the_other_functionals_relaxed_it": {"rev-vdW-DF2": {"lattice_longer_by_percent": 0.3, "bond_from_its_O_to_Ta_ang": 2.12}, "vdW-DF2": {"lattice_longer_by_percent": 2.7, "bond_from_its_O_to_Ta_ang": 2.14}}, "orbital_levels_from_the_vacuum_eV": {"about": "An empty level within 1.2 eV of the vacuum is left out.", "r²SCAN+rVV10": {"free_adsorbate": {"highest_filled": -6.1, "lowest_empty": -1.57}}}, "runs_below": "They are those on the slab with its adsorbate, and any that ran out of memory. The references' had like inputs, and are left out with their warnings. The first steps were stopped after six on purpose, which the DFT code can call a failure.", "run_times": ["relaxations with a learned potential, and not DFT (97 atoms): 43 s on one shared H100.", "search for poses with the learned potential PET-MAD-S 1.6.0 and D3 (97 atoms): 834 s on 16 vCPUs (AMD EPYC).", "r²SCAN+rVV10 first steps from several poses in the DFT code, 3 runs (97 atoms): 784 to 1,040 s each on 8 vCPUs (AMD EPYC, Intel Xeon).", "r²SCAN+rVV10 relaxation, 3 runs (97 atoms): 105 to 1,648 s each on 8 vCPUs (AMD EPYC, Intel Xeon).", "run in the DFT code that needed more memory, 2 runs: 762 to 2,382 s each on 8 vCPUs (AMD EPYC, Intel Xeon).", "r²SCAN+rVV10 single point (97 atoms): 1,026 s on 16 vCPUs (Intel Xeon).", "r²SCAN+rVV10 single point (97 atoms): 2,215 s on 8 vCPUs (Intel Xeon).", "rev-vdW-DF2 relaxation (97 atoms): 319 s on 8 vCPUs (AMD EPYC).", "rev-vdW-DF2 single point (97 atoms): 199 s on 8 vCPUs (Intel Xeon).", "vdW-DF2 relaxation (97 atoms): 649 s on 8 vCPUs (Intel Xeon).", "vdW-DF2 single point (97 atoms): 290 s on 8 vCPUs (AMD EPYC)."]}